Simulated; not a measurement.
{"formula": "BaAuIn2Ga", "space_group": "I4mm", "property": "electric field gradients and quadrupole couplings", "method": {"name": "r²SCAN", "program": "dft", "known_error": "These runs use's own PAW data, which differ from the ground state's."}, "notes": ["The gradients are for atoms at rest. Vzz is the tensor's principal value of largest size. A coupling is the size of eQVzz/h, for the isotope's tabulated quadrupole moment Q (Stone, IAEA, INDC(NDS)-0833, 2021).", "Spin–orbit coupling is left out, which can move the gradients at and beside Au and In. In our tests it moved some heavy elements' by next to nothing, and Bi's in Bi₂Se₃ by over half."], "caution": "Some of these results are doubtful; see the notes after them.", "values": {"sites": {"Ba": {"Vzz_1e21_V_per_m2": 6.77, "asymmetry": 0.0, "isotope": "137Ba", "quadrupole_coupling_size_MHz": 38.6, "highest_NQR_line_MHz": 19.3}, "Au": {"Vzz_1e21_V_per_m2": -8.95, "asymmetry": 0.0, "Vzz_axis": "along c (towards a neighbouring Ga)", "isotope": "197Au", "quadrupole_coupling_size_MHz": 118, "highest_NQR_line_MHz": 59.2}, "In": {"Vzz_1e21_V_per_m2": -7.96, "asymmetry": 0.18, "isotope": "115In", "quadrupole_coupling_size_MHz": 149, "highest_NQR_line_MHz": 24.7}, "Ga": {"Vzz_1e21_V_per_m2": -1.85, "asymmetry": 0.0, "isotope": "69Ga", "quadrupole_coupling_size_MHz": 7.67, "highest_NQR_line_MHz": 3.83}}}, "structure": {"cell": {"a": 4.685, "c": 11.765}, "sites": [["Ba", "2a", 0, 0, 0], ["Au", "2a", 0, 0, 0.3856], ["In", "4b", 0, 0.5, 0.2485], ["Ga", "2a", 0, 0, 0.605]], "relaxed_in": "r²SCAN", "starting_structure": "a guess, made by putting other elements into another crystal's structure, and relaxing or resizing it with learned potentials"}, "ground_state": {"method": "r²SCAN", "program": "dft", "energy_above_hull_meV_per_atom": 0, "magnetic_order": "none"}, "notes_on_the_results": {"notes": ["By Löwdin's projections in the DFT code, Au's d orbitals hold 9.62 electrons, and dxy + dx²−y² − (dxz + dyz)/2 − dz² is +0.02, with z along the axis of Vzz. These counts move charge from anions to cations, so they compare only between sites with like neighbours, and to about 0.03 electron. A positive imbalance makes Vzz more positive, but uneven p orbitals, which aren't counted, often outweigh it.", "The gradient at Au is less sure than the known error says. Those of linear gold(I) were 11 to 38% too small, and those of square-planar gold(III) up to 1.9 mm/s off, most of all where the measured one is near zero.", "At Ba, In and Ga, a coarser mesh of k-points may change the gradient by up to a quarter, or by 0.04 × 10²¹ V/m² where it is small."]}, "run_times": {"this_property": ["r²SCAN single point with electric field gradients (5 atoms, 3,087 k-points): 34 s on 4 vCPUs (Intel Xeon).", "r²SCAN single point with electric field gradients on a coarser k-mesh as a check (5 atoms, 1,600 k-points): 42 s on 4 vCPUs (Intel Xeon).", "r²SCAN single point (5 atoms, 864 k-points): 30 s on 4 vCPUs (AMD EPYC).", "Together these used 7.1 vCPU-minutes."]}}